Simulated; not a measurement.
{"material": "amorphous SiO₂/largely crystalline HfO₂ with an oxide layer of 75% U and 25% Al", "family": "dipole layers between amorphous silica and largely crystalline hafnia", "design": {"dopant": "U", "codopant": "Al", "share": 25}, "added_cations_1e14_per_cm2": {"Al": 1.81, "U": 5.44}, "method": "Learned potentials made this structure. NEP89 quenched the two films, and PET-MAD relaxed them, and then, with every mass set to 25 u, melted the middle of the stack at 5000 K, held it at 3200 K for 4.5 ps, cooled it to 1400 K in 9 ps and then to 100 K, and relaxed it. r²SCAN at 500 eV (PAW, Γ point, dipole correction) then relaxed it for up to 12 steps, towards 0.12 eV/Å. Atoms tagged 0 stayed where the potentials put them, and those tagged 2 moved as one body. The undoped stacks' and crystalline oxides' values were calculated beforehand in the DFT code, with the same PAW files. A threshold shift is the vacuum step of a blank, which is the same stack with a layer of HfO₂, less this stack's.", "check_against_measurements": "This method missed its check: for six elements, differences between mean shifts were 0.32 V off, where 0.25 was allowed and predicting no change gives 0.44. That supports a large change's direction, and not its size. The other quantities are unchecked. Measured with Al alone, in other stacks: +40 mV for each 10¹⁴/cm² (Suarez-Segovia et al., IEEE Electron Device Letters), and +0.12 V for 0.56 nm of its oxide (Zheng et al., IEEE Transactions on Electron Devices, 2022). No measured shift was compared for U.", "limits": "There is no silicon channel, gate metal or fixed charge, and the layer was put at the interface by hand. The potentials have no explicit long-range electrostatics. PET-MAD's energies favour large dipoles more than r²SCAN's do, so it probably exaggerates differences between layers. The slab's free faces can set its gap. The melt's height is fixed by an assumed volume for each oxide, which the added thickness mostly repeats.", "note": "This is one small glass. Its step scatters from glass to glass by 0.6 to 1.2 V, depending on the layer, so only the mean of many is a prediction. A state's shares are as the DFT code divides it among the atoms, and another division would give other shares.", "zero_of_the_shifts": "The blank only adds HfO₂ to HfO₂, which should shift nothing, yet its vacuum step lies 0.26 ± 0.05 V from that of the stack with no layer, for an unknown cause. So the zero of these shifts is unsure by about that much, and those from the blank were mostly more negative than the measured ones. This layer's mean shift is negative from the blank and positive from the stack with no layer, so the calculation doesn't show which way it moves a threshold.", "threshold_shift_of_all_cells_V": {"mean": -0.113, "standard_error": 0.063, "cells": 118, "mean_from_the_stack_with_no_layer": 0.161}, "r2SCAN": {"vacuum_step_hafnia_less_silica_eV": -0.051, "slab_gap_eV": 1.369, "highest_filled_state_shares": {"O": 0.96, "Si": 0.0, "Hf": 0.04, "Al": 0.0, "U": 0.0}, "lowest_empty_state_shares": {"O": 0.1, "Si": 0.0, "Hf": 0.0, "Al": 0.0, "U": 0.9}, "threshold_shift_V": -1.367, "largest_force_left_eV_per_angstrom": 0.083, "dopants": {"Al": {"effective_coordination_number": 4.27, "oxygen_bond_angstrom": 1.798, "share_of_its_oxygens_on_Si": 0.33, "share_of_its_oxygens_on_Hf": 0.67}, "U": {"effective_coordination_number": 4.13, "oxygen_bond_angstrom": 1.981, "share_of_its_oxygens_on_Si": 0.22, "share_of_its_oxygens_on_Hf": 0.63}}, "Si_O_Si_bridges": 39, "oxygens_on_one_Si": 18, "O_O_bonds": 0}, "structure_from_the_learned_potentials": {"cell_angstrom": [10.5, 10.5, 30.0], "elements": "O O O O O O Si O O O O O Si Si O O Si O O Si O O Si Si O O O Si O Si Si O O O O O Si O O O Si O O Si Si Si O Si Si Si Si Si O O Si Si O O O O O Si O O Si O O O O O O O Hf O Hf Hf O Hf Hf Hf O Hf O O O O O O O Hf Hf O Hf Hf O O O O Hf O O O Hf O O O O Hf O O O O O Hf O O O Hf Hf Hf O Hf O O O Hf Hf O O O O O O O O O O Hf Hf O O O Hf O O O O O O O Al U O O O U O U U O Al O O O O U O O O O O O U", "tags": "11011101000011110100001111110101011001101010001011111001111110011000000121112121222212212121211121221121211211122111211112222122112212222121112211111111111111111111111111111", "positions_angstrom": [[8.766, 8.806, 10.327], [2.939, 7.722, 11.75], [5.738, 10.232, 6.218], [9.45, 6.314, 17.251], [2.142, 1.41, 14.531], [4.423, 0.902, 10.682], [6.43, 6.566, 7.447], [4.037, 2.427, 12.742], [1.25, 0.537, 7.332], [0.655, 1.933, 5.211], [3.642, 8.702, 6.657], [6.142, 5.999, 8.968], [2.619, 4.671, 14.515], [5.248, 7.01, 9.887], [10.049, 1.342, 9.007], [3.028, 10.258, 12.513], [0.728, 7.141, 7.848], [2.231, 1.778, 9.403], [9.621, 7.134, 5.301], [8.644, 1.46, 8.186], [10.139, 5.967, 7.605], [3.02, 0.403, 5.539], [10.457, 7.611, 17.504], [8.882, 1.783, 12.994], [6.511, 8.342, 15.295], [7.595, 2.241, 13.877], [9.833, 6.881, 11.716], [0.792, 2.262, 14.587], [0.461, 9.756, 5.106], [3.752, 6.553, 12.494], [0.999, 1.764, 8.368], [4.724, 7.088, 13.624], [2.16, 6.698, 7.195], [0.606, 7.466, 9.46], [7.01, 0.347, 10.66], [4.944, 6.432, 6.732], [1.363, 0.512, 5.715], [7.635, 2.377, 9.06], [7.115, 8.909, 12.461], [7.773, 0.113, 7.96], [3.352, 0.578, 9.522], [8.379, 9.39, 5.789], [6.236, 3.041, 11.181], [7.14, 9.61, 6.846], [4.124, 10.233, 6.596], [3.674, 7.267, 7.367], [5.433, 0.544, 13.405], [10.28, 2.947, 6.196], [10.202, 8.072, 10.699], [7.287, 9.264, 10.875], [2.3, 9.192, 11.484], [7.305, 1.977, 10.594], [1.193, 3.863, 14.656], [0.056, 8.493, 7.252], [9.87, 8.713, 5.799], [4.231, 0.898, 12.313], [10.394, 2.233, 13.256], [0.688, 9.088, 11.518], [5.919, 4.635, 13.426], [4.108, 4.491, 18.591], [9.26, 4.756, 13.184], [9.252, 5.818, 6.249], [8.962, 2.128, 6.734], [6.048, 8.355, 10.272], [8.65, 6.074, 12.454], [9.746, 4.379, 5.605], [3.961, 7.389, 8.962], [6.796, 8.162, 7.51], [7.65, 5.815, 6.654], [4.055, 0.388, 8.089], [0.745, 3.134, 7.512], [2.64, 9.699, 9.977], [5.271, 6.783, 23.364], [7.065, 10.243, 19.587], [10.066, 0.297, 17.145], [6.139, 6.356, 14.837], [5.271, 2.899, 24.837], [6.979, 8.559, 20.856], [3.521, 4.195, 24.467], [5.395, 5.897, 19.468], [1.771, 2.9, 24.84], [7.022, 9.446, 24.465], [0.021, 0.416, 23.079], [7.021, 2.945, 22.883], [6.983, 7.297, 19.265], [5.274, 8.151, 24.835], [5.271, 0.092, 24.889], [5.084, 4.492, 20.912], [3.519, 2.944, 22.882], [0.141, 8.518, 20.838], [3.521, 9.446, 24.465], [7.034, 4.93, 18.577], [7.019, 4.195, 24.467], [3.408, 6.966, 17.029], [8.657, 1.234, 18.296], [0.612, 2.118, 19.007], [3.521, 0.417, 23.075], [8.905, 0.139, 13.204], [8.769, 6.782, 23.365], [0.025, 8.196, 22.879], [5.191, 9.556, 21.126], [1.915, 1.797, 21.184], [0.022, 9.443, 24.466], [1.77, 7.191, 21.237], [3.522, 5.668, 23.078], [7.6, 4.934, 15.57], [8.086, 6.838, 13.836], [1.771, 6.781, 23.363], [9.07, 1.673, 21.092], [10.148, 7.53, 19.135], [10.36, 10.146, 19.268], [8.772, 8.15, 24.836], [8.771, 0.092, 24.894], [8.671, 6.095, 19.352], [3.957, 8.662, 16.278], [0.253, 6.477, 14.84], [0.022, 2.943, 22.885], [5.599, 2.714, 14.024], [0.059, 3.008, 20.637], [1.858, 0.536, 19.316], [3.641, 9.847, 19.185], [5.272, 1.532, 23.364], [3.522, 8.195, 22.88], [1.771, 5.341, 24.89], [5.271, 5.341, 24.892], [3.471, 8.347, 20.715], [1.771, 1.532, 23.367], [8.772, 2.901, 24.84], [1.805, 9.654, 20.845], [2.848, 5.321, 13.018], [8.768, 5.341, 24.893], [7.02, 5.668, 23.077], [8.752, 6.865, 21.207], [7.025, 8.196, 22.879], [1.771, 8.15, 24.834], [7.024, 0.42, 23.077], [1.772, 0.091, 24.892], [5.198, 0.522, 19.706], [0.02, 4.195, 24.469], [8.07, 0.101, 15.858], [5.265, 7.05, 21.209], [6.228, 2.282, 18.746], [8.773, 1.533, 23.368], [0.019, 5.668, 23.079], [3.876, 3.685, 14.909], [3.593, 1.855, 19.008], [9.256, 4.24, 19.741], [1.833, 4.309, 20.646], [8.66, 2.149, 11.448], [5.909, 2.891, 16.2], [6.159, 4.707, 11.68], [2.892, 10.18, 15.446], [1.524, 7.486, 17.421], [5.229, 6.089, 16.548], [3.869, 7.148, 19.035], [7.511, 9.684, 14.305], [8.817, 9.452, 21.14], [9.415, 5.366, 15.212], [4.069, 3.043, 17.032], [9.246, 3.65, 16.999], [8.766, 0.337, 19.959], [2.288, 3.137, 17.101], [2.651, 5.768, 15.657], [7.495, 5.752, 11.398], [4.975, 1.797, 21.209], [3.506, 3.331, 20.715], [4.17, 0.922, 16.217], [1.68, 9.078, 14.71], [9.826, 8.864, 16.73], [1.597, 0.112, 17.299], [4.791, 6.006, 11.184], [10.377, 1.67, 15.76], [7.757, 3.075, 17.918]]}, "structure_after_r2SCAN": {"cell_angstrom": [10.5, 10.5, 30.0], "elements": "O O O O O O Si O O O O O Si Si O O Si O O Si O O Si Si O O O Si O Si Si O O O O O Si O O O Si O O Si Si Si O Si Si Si Si Si O O Si Si O O O O O Si O O Si O O O O O O O Hf O Hf Hf O Hf Hf Hf O Hf O O O O O O O Hf Hf O Hf Hf O O O O Hf O O O Hf O O O O Hf O O O O O Hf O O O Hf Hf Hf O Hf O O O Hf Hf O O O O O O O O O O Hf Hf O O O Hf O O O O O O O Al U O O O U O U U O Al O O O O U O O O O O O U", "tags": "11011101000011110100001111110101011001101010001011111001111110011000000121112121222212212121211121221121211211122111211112222122112212222121112211111111111111111111111111111", "positions_angstrom": [[8.797, 8.859, 10.294], [2.922, 7.72, 11.783], [5.738, 10.232, 6.218], [9.495, 6.378, 17.254], [2.131, 1.465, 14.421], [4.442, 0.951, 10.683], [6.43, 6.566, 7.447], [4.101, 2.419, 12.798], [1.25, 0.537, 7.332], [0.655, 1.933, 5.211], [3.642, 8.702, 6.657], [6.142, 5.999, 8.968], [2.661, 4.704, 14.568], [5.263, 7.036, 9.882], [10.048, 1.34, 9.005], [3.126, 10.24, 12.545], [0.728, 7.141, 7.848], [2.233, 1.773, 9.4], [9.621, 7.134, 5.301], [8.644, 1.46, 8.186], [10.139, 5.967, 7.605], [3.02, 0.403, 5.539], [10.492, 7.676, 17.544], [8.894, 1.891, 12.958], [6.528, 8.438, 15.267], [7.64, 2.364, 13.865], [9.85, 6.967, 11.74], [0.795, 2.326, 14.559], [0.461, 9.756, 5.106], [3.774, 6.571, 12.516], [0.999, 1.764, 8.368], [4.744, 7.123, 13.641], [2.16, 6.698, 7.195], [0.613, 7.485, 9.459], [7.04, 0.397, 10.656], [4.944, 6.432, 6.732], [1.363, 0.512, 5.715], [7.634, 2.4, 9.028], [7.153, 8.905, 12.416], [7.773, 0.113, 7.96], [3.374, 0.595, 9.53], [8.379, 9.39, 5.789], [6.236, 3.12, 11.129], [7.14, 9.61, 6.846], [4.124, 10.233, 6.596], [3.674, 7.267, 7.367], [5.567, 0.559, 13.359], [10.28, 2.947, 6.196], [10.229, 8.128, 10.692], [7.311, 9.303, 10.842], [2.339, 9.209, 11.508], [7.304, 2.04, 10.571], [1.214, 3.923, 14.695], [0.056, 8.493, 7.252], [9.87, 8.713, 5.799], [4.316, 0.908, 12.321], [10.399, 2.348, 13.23], [0.722, 9.146, 11.51], [5.936, 4.674, 13.453], [4.183, 4.483, 18.595], [9.269, 4.842, 13.216], [9.252, 5.818, 6.249], [8.962, 2.128, 6.734], [6.067, 8.394, 10.225], [8.673, 6.169, 12.492], [9.746, 4.379, 5.605], [3.961, 7.389, 8.962], [6.796, 8.162, 7.51], [7.65, 5.815, 6.654], [4.055, 0.388, 8.089], [0.745, 3.134, 7.512], [2.698, 9.706, 10.005], [5.378, 6.776, 23.402], [7.177, 10.243, 19.613], [10.175, 0.367, 17.19], [6.177, 6.437, 14.867], [5.377, 2.892, 24.875], [7.085, 8.561, 20.899], [3.627, 4.188, 24.505], [5.467, 5.931, 19.476], [1.878, 2.892, 24.877], [7.129, 9.439, 24.502], [0.128, 0.409, 23.116], [7.127, 2.938, 22.92], [7.076, 7.3, 19.295], [5.38, 8.144, 24.873], [5.377, 0.084, 24.927], [5.144, 4.52, 20.92], [3.626, 2.937, 22.92], [0.24, 8.518, 20.889], [3.628, 9.438, 24.502], [7.114, 4.914, 18.633], [7.125, 4.188, 24.505], [3.445, 7.053, 17.044], [8.728, 1.291, 18.321], [0.699, 2.112, 19.022], [3.628, 0.41, 23.113], [8.907, 0.243, 13.142], [8.876, 6.774, 23.403], [0.131, 8.188, 22.916], [5.3, 9.571, 21.166], [2.016, 1.799, 21.194], [0.128, 9.436, 24.504], [1.873, 7.194, 21.255], [3.629, 5.66, 23.116], [7.625, 5.042, 15.623], [8.147, 6.936, 13.888], [1.877, 6.774, 23.4], [9.174, 1.672, 21.112], [10.223, 7.543, 19.173], [10.454, 10.167, 19.286], [8.878, 8.143, 24.874], [8.877, 0.085, 24.932], [8.76, 6.096, 19.392], [3.915, 8.733, 16.2], [0.293, 6.545, 14.887], [0.128, 2.936, 22.923], [5.648, 2.757, 14.08], [0.141, 3.003, 20.654], [1.954, 0.528, 19.355], [3.738, 9.836, 19.22], [5.379, 1.525, 23.402], [3.629, 8.187, 22.918], [1.877, 5.334, 24.928], [5.377, 5.334, 24.929], [3.56, 8.347, 20.762], [1.877, 1.524, 23.404], [8.879, 2.893, 24.878], [1.895, 9.662, 20.888], [2.885, 5.334, 13.058], [8.874, 5.334, 24.931], [7.126, 5.66, 23.115], [8.853, 6.85, 21.233], [7.131, 8.189, 22.917], [1.877, 8.142, 24.872], [7.13, 0.412, 23.115], [1.878, 0.083, 24.93], [5.308, 0.498, 19.734], [0.126, 4.188, 24.507], [8.048, 0.16, 15.783], [5.36, 7.058, 21.222], [6.273, 2.284, 18.729], [8.88, 1.525, 23.406], [0.125, 5.66, 23.117], [3.907, 3.71, 14.967], [3.686, 1.838, 19.009], [9.364, 4.227, 19.708], [1.935, 4.302, 20.703], [8.658, 2.26, 11.415], [6.015, 2.942, 16.216], [6.19, 4.758, 11.711], [2.869, 10.268, 15.388], [1.555, 7.546, 17.413], [5.29, 6.222, 16.588], [3.93, 7.156, 19.05], [7.532, 9.743, 14.242], [8.92, 9.456, 21.176], [9.471, 5.411, 15.253], [4.133, 3.015, 17.091], [9.289, 3.672, 16.979], [8.867, 0.335, 19.991], [2.348, 3.125, 17.08], [2.711, 5.812, 15.694], [7.499, 5.841, 11.458], [5.066, 1.811, 21.216], [3.596, 3.32, 20.76], [4.23, 1.023, 16.091], [1.545, 9.233, 14.746], [9.841, 8.948, 16.819], [1.692, 0.157, 17.301], [4.812, 6.054, 11.201], [10.409, 1.693, 15.731], [7.783, 3.094, 17.88]]}, "run_times": ["melt and quench of 2 cells with the learned potential PET-MAD, 64 runs (173 atoms): 2,999 to 6,741 s each on 4 vCPUs (AMD EPYC, Intel Xeon).", "r²SCAN relaxation, 126 runs (173 atoms): 633 to 6,068 s each on 16 vCPUs (AMD EPYC, Intel Xeon).", "HSE06 single point, 4 runs (173 atoms): 687 to 966 s each on 16 vCPUs (AMD EPYC, Intel Xeon)."]}